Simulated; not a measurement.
{"formula": "ZnTeO3", "space_group": "P2_1/c", "property": "Bader charges", "method": {"name": "r²SCAN, with Bader's analysis of the density", "program": "our DFT code", "known_error": "In our tests on over 100 crystals, our DFT code's and VASP's mean charges of an element differed by 0.01 e in the median, and by about 0.3 e at most, in perchlorates, where our DFT code's match a calculation with all the electrons."}, "notes": ["A Bader charge is not an oxidation state: in a salt it's usually smaller, and in an alloy it also counts how the atoms share the space.", "Our own script averages the atoms' charges, and gives any maximum of the density on a bond between two like atoms of a non-metal or metalloid to those atoms.", "The values leave out spin–orbit coupling.", "The remaining notes are on the crystal's structure and ground state.", "The gap in r²SCAN is typically 20 to 30% too narrow, by our tests."], "structure": {"cell": {"a": 5.342, "b": 9.188, "c": 7.646, "beta": 129.01}, "sites": [["Zn", "4e", 0.1686, 0.0413, 0.3978], ["Te", "4e", 0.3396, 0.7041, 0.6012], ["O", "4e", 0.077, 0.1415, 0.1348], ["O", "4e", 0.2042, 0.6088, 0.1178], ["O", "4e", 0.3821, 0.6335, 0.8595]], "relaxed_in": "r²SCAN", "starting_structure": "a calculated one from the Open Quantum Materials Database"}, "values": {"mean_charges_e": {"Zn": 1.37, "Te": 2.37, "O": -1.25}, "mean_basin_volumes_Å3": {"Zn": 10.4, "Te": 19.2, "O": 14.4}}, "ground_state": {"method": "r²SCAN", "program": "our DFT code", "energy_above_hull_meV_per_atom": 33, "magnetic_order": "none"}, "notes_on_the_results": {"notes": ["The remaining notes are on the crystal's structure and ground state.", "Another structure of this formula, a measured one (COD 1528556) in space group Pbca, lies 33 meV per atom below the crystal."]}, "run_times": {"this_property": ["Our DFT code, r²SCAN single point with Bader charges (20 atoms, 144 k-points): 15 s on 16 vCPUs (AMD EPYC)."]}}